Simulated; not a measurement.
{"formula": "Pt6InSb", "space_group": "P4/mmm", "property": "relaxed structure and formation energy", "method": {"name": "r²SCAN", "program": "our DFT code", "known_error": "On alloys and other crystals with few anions or none in our tests, it missed measured formation enthalpies by 0.05 eV per atom and volumes by 1.5% on average. Its competing phases and elements may have used any of our builds. Put on one zero, their energies agreed within 0.13 meV per atom in nine of ten, but about one magnetic run in fifty ended in another state."}, "notes": ["A learned potential took the relaxation's first steps, and DFT finished it. No distortion of lower symmetry was looked for, except any that an order of spins or orbitals brings, so the crystal may be unstable against one.", "The values with spin–orbit coupling rest on a further run, with no atom moved. All the others leave it out. In our tests on six compounds, our DFT code and VASP differed by 0.01 eV per atom on average in the coupling's effect on the formation energy.", "The hull is built from a list of measured and predicted phases of these elements, in the same method. Most of those were relaxed by a learned potential and then loosely by DFT, which in a few left the potential's cell as it was.", "In our tests the cohesive energies of 22 transition metals missed by 0.4 eV per atom on average, and a compound carries its elements' errors in proportion.", "The states at the Fermi level are averaged over about 0.1 eV.", "A label such as Pt1 counts that element's sites, in the structure's order.", "The formation energy is relative to fcc Pt, tetragonal In and rhombohedral Sb.", "Our list of phases has no other structure of this formula, so none was compared."], "structure": {"cell": {"a": 4.028, "c": 8.067}, "sites": [["Pt", "1a", 0, 0, 0], ["Pt", "1b", 0, 0, 0.5], ["Pt", "4i", 0, 0.5, 0.2502], ["In", "1c", 0.5, 0.5, 0], ["Sb", "1d", 0.5, 0.5, 0.5]], "relaxed_in": "r²SCAN", "before_relaxation": {"source": "a calculated one from the Alexandria database", "space_group": "P4/mmm", "cell": {"a": 4.062, "c": 8.129}, "sites": [["Pt", "1a", 0, 0, 0], ["Pt", "1b", 0, 0, 0.5], ["Pt", "4i", 0, 0.5, 0.2503], ["In", "1c", 0.5, 0.5, 0], ["Sb", "1d", 0.5, 0.5, 0.5]]}}, "values": {"formation_energy_eV_per_atom": -0.33, "energy_above_hull_meV_per_atom": 34, "cohesive_energy_eV_per_atom": 5.21, "band_gap_eV": 0.0, "states_at_fermi_level_per_eV_per_atom": 0.35, "unenhanced_sommerfeld_coefficient_mJ_per_K2_per_mol_of_atoms": 0.82, "density_g_per_cm3": 17.85, "volume_Å3_per_atom": 16.36, "magnetic_order": "none", "formation_energy_with_spin_orbit_eV_per_atom": -0.29, "band_gap_with_spin_orbit_eV": 0.0, "states_at_fermi_level_with_spin_orbit_per_eV_per_atom": 0.41, "dimensions_of_bonding": 3, "is_polar": false, "nearest_neighbours_Å": {"Pt–In": 2.85, "Pt–Pt": 2.85, "Pt–Sb": 2.85}, "neighbours": {"Pt1": "4 In at 2.85 Å and 8 Pt at 2.85 Å [cuboctahedron]", "Pt2": "4 Sb at 2.85 Å and 8 Pt at 2.85 Å [cuboctahedron]", "Pt3": "8 Pt at 2.85 Å, 2 Sb at 2.85 Å and 2 In at 2.85 Å [cuboctahedron]", "In": "12 Pt at 2.85 Å [cuboctahedron]", "Sb": "12 Pt at 2.85 Å [cuboctahedron]"}, "lowest_mixture_of_other_formulas": [{"formula": "Pt5InSb", "space_group": "P4/mmm", "share_of_atoms": 0.875, "formation_energy_eV_per_atom": -0.416, "structure_is_by_analogy": true}, {"formula": "Pt", "share_of_atoms": 0.125}], "energy_above_that_mixture_meV_per_atom": 34}, "notes_on_the_results": {"notes": ["The relaxed crystal is itself among the listed phases, one from Alexandria.", "No lower state came from starting with parallel spins."]}, "run_times": {"relaxation_and_ground_state": ["The learned potential PET-MAD, first guess at the structure, which DFT may not use (8 atoms): 13 s on 4 vCPUs (AMD EPYC).", "Our DFT code, r²SCAN single point, 5 runs (8 atoms): from 7 s (216 k-points, light settings) to 14 s (648 k-points) on 4 vCPUs (AMD EPYC), summing to 49 s.", "Our DFT code, r²SCAN relaxation (8 atoms, 294 k-points, 5 steps): 16 s on 4 vCPUs (AMD EPYC).", "Our DFT code, r²SCAN single point with band energies (8 atoms, 384 k-points, bands at 160 k-points): 21 s on 4 vCPUs (AMD EPYC).", "Our DFT code, r²SCAN single point with density of states (8 atoms, 144 k-points, 1,152-point k-mesh for the density of states): 19 s on 4 vCPUs (AMD EPYC).", "Our DFT code, r²SCAN+SOC single point with density of states (8 atoms, 144 k-points, 1,152-point k-mesh for the density of states): 21 s on 16 vCPUs (AMD EPYC).", "Together these used 13 vCPU-minutes."]}}